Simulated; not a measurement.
{"formula": "CuZn3O(PO4)2", "space_group": "C2/m", "property": "electronic permittivity and Born charges", "method": {"name": "HSE06 perturbation theory, with the ions held, on the structure from r²SCAN, in its magnetic order", "program": "dft", "known_error": "In our tests of HSE06 on 15 magnetic insulators, beside four in which it gave no value or didn't finish, the electronic permittivity was typically 6% from the measured one, and no crystal's mean error was much over 10%, except in two compounds of Eu, whose values were 20 and 51% too high."}, "notes": ["The indices and the reflectance, at normal incidence, hold well below the gap and above the vibrations, and the polarisability is by Clausius and Mossotti's relation. A single permittivity is a mean over directions, and the single index and the reflectance follow from the mean electronic permittivity. The principal indices are listed lowest first, and the birefringence is their spread.", "Tensors have x along a and y in the plane of a and b, and a Born tensor is that of the atom at its site's listed position, with a row for each direction of the field. An element's sites are numbered in the structure's order.", "The structure's stability wasn't tested in HSE06.", "The remaining notes are on the crystal's structure and ground state.", "r²SCAN can choose the wrong magnetic order, or give one to a crystal that really has none."], "caution": "Some of these results are doubtful; see the notes after them.", "values": {"electronic_permittivity": 3.15, "refractive_index": 1.77, "principal_refractive_indices": [1.75, 1.781, 1.792], "birefringence": 0.042, "reflectance_below_the_gap": 0.078, "electronic_polarisability_Å3_per_formula_unit": 16.5, "electronic_permittivity_tensor": [[3.19, 0, -0.05], [0, 3.17, 0], [-0.05, 0, 3.08]], "born_charges_e": [{"site": "Cu", "mean": 2.36, "tensor": [[2.55, 0, -0.19], [0, 2.46, 0], [-0.12, 0, 2.07]]}, {"site": "Zn1", "mean": 2.08, "tensor": [[2.05, 0, 0.02], [0, 1.95, 0], [0.05, 0, 2.23]]}, {"site": "Zn2", "mean": 2.32, "tensor": [[2.2, -0.29, -0.15], [-0.28, 2.35, -0.16], [-0.09, -0.07, 2.4]]}, {"site": "P1", "mean": 3.56, "tensor": [[3.7, 0, 0.14], [0, 3.5, 0], [-0.03, 0, 3.48]]}, {"site": "P2", "mean": 3.93, "tensor": [[4.23, 0, 0.38], [0, 3.81, 0], [-0.08, 0, 3.75]]}, {"site": "O1", "mean": -1.85, "tensor": [[-1.65, 0, 0.15], [0, -2.14, 0], [0.11, 0, -1.75]]}, {"site": "O2", "mean": -1.89, "tensor": [[-3.03, 0, 0.02], [0, -1.52, 0], [-0.04, 0, -1.12]]}, {"site": "O3", "mean": -1.8, "tensor": [[-1.26, 0, 0.2], [0, -1.16, 0], [0.33, 0, -2.96]]}, {"site": "O4", "mean": -1.91, "tensor": [[-1.85, 0, 0.02], [0, -1.49, 0], [0.06, 0, -2.39]]}, {"site": "O5", "mean": -1.87, "tensor": [[-2.7, 0, 0.23], [0, -1.61, 0], [0.22, 0, -1.3]]}, {"site": "O6", "mean": -1.87, "tensor": [[-1.59, -0.74, -0.15], [-0.7, -2.17, -0.41], [-0.06, -0.39, -1.83]]}, {"site": "O7", "mean": -1.76, "tensor": [[-1.63, 0.67, -0.19], [0.59, -2.08, 0.37], [-0.1, 0.33, -1.57]]}]}, "structure": {"cell": {"a": 9.785, "b": 7.999, "c": 9.714, "beta": 119.28}, "sites": [["Cu", "4g", 0, 0.1893, 0], ["Zn", "4i", 0.1529, 0, 0.6111], ["Zn", "8j", 0.0115, 0.3044, 0.3317], ["P", "4i", 0.2415, 0, 0.3576], ["P", "4i", 0.2981, 0, 0.9989], ["O", "4h", 0, 0.179, 0.5], ["O", "4i", 0.1416, 0, 0.0055], ["O", "4i", 0.2666, 0, 0.8307], ["O", "4i", 0.3118, 0, 0.5431], ["O", "4i", 0.3821, 0, 0.3289], ["O", "8j", 0.1022, 0.3426, 0.9159], ["O", "8j", 0.1477, 0.1594, 0.2891]], "relaxed_in": "r²SCAN", "starting_structure": "a calculated one from the Materials Project"}, "ground_state": {"method": "r²SCAN", "program": "dft", "energy_above_hull_meV_per_atom": 36, "magnetic_order": "antiferromagnetic"}, "notes_on_the_results": {"notes": ["Where the gap without exact exchange is narrow or closed, as it is here, HSE06's electronic permittivity can be far off.", "The remaining notes are on the crystal's structure and ground state.", "Without a U, the gap in r²SCAN of a compound with moments on an open d shell can be several times too narrow."]}, "run_times": {"this_property": ["HSE06 single point (60 atoms, 16 k-points, spin-polarised): 2.8 min on 16 vCPUs (AMD EPYC).", "HSE06 DFPT permittivity and Born charges with their ground state (60 atoms, 16 k-points, further k-points of its own for the field's response, spin-polarised): 22 min on 32 vCPUs (AMD EPYC).", "Together these used 13 vCPU-hours."]}}